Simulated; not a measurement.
{"formula": "LaY4Al", "space_group": "P4/mmm", "property": "electric field gradients and quadrupole couplings", "method": {"name": "r²SCAN", "program": "dft", "known_error": "In our tests on 74 crystals, none a known magnet or with a U, 83 quadrupole couplings lay typically 10% from the measured ones, but small ones can be far off, and in four salts with nearly degenerate d orbitals Fe's Mössbauer splittings were mostly 1.6 to 3 times too large."}, "notes": ["The gradients are for atoms at rest. Vzz is the tensor's principal value of largest size. A coupling is the size of eQVzz/h, for the isotope's tabulated quadrupole moment Q (Stone, IAEA, INDC(NDS)-0833, 2021). A site's number counts its element's sites in the structure's order.", "The gradients are those of the magnetic state, whose order, uneven filling of the orbitals or slight distortion can give a site a gradient or an asymmetry that the structure's symmetry forbids. Where it makes a site's atoms differ, the largest is given. An NQR line leaves out the hyperfine field of that order, which would split it.", "The remaining notes are on the crystal's structure and ground state.", "r²SCAN can give a metal moments that are too large, or that the real one lacks, and can choose the wrong order."], "caution": "Some of these results are doubtful; see the notes after them.", "values": {"sites": {"La": {"Vzz_1e21_V_per_m2": -3.83, "asymmetry": 0.44, "isotope": "139La", "quadrupole_coupling_size_MHz": 19.1, "highest_NQR_line_MHz": 4.01}, "Y1": {"Vzz_1e21_V_per_m2": -1.05, "asymmetry": 0.46}, "Y2": {"Vzz_1e21_V_per_m2": 1.02, "asymmetry": 0.88}, "Al": {"Vzz_1e21_V_per_m2": -1.24, "asymmetry": 0.12, "Vzz_axis": "along c", "isotope": "27Al", "quadrupole_coupling_size_MHz": 4.39, "highest_NQR_line_MHz": 1.31}}}, "structure": {"cell": {"a": 3.635, "c": 14.117}, "sites": [["La", "1a", 0, 0, 0], ["Y", "2g", 0, 0, 0.3709], ["Y", "2h", 0.5, 0.5, 0.1894], ["Al", "1d", 0.5, 0.5, 0.5]], "relaxed_in": "r²SCAN", "starting_structure": "a calculated one from the Alexandria database"}, "ground_state": {"method": "r²SCAN", "program": "dft", "energy_above_hull_meV_per_atom": 34, "magnetic_order": "antiferromagnetic"}, "notes_on_the_results": {"notes": ["By Löwdin's projections, Al's p orbital along the axis of Vzz holds 0.93 electrons, and the two across it 0.76 each on average. These counts move charge from anions to cations, so they compare only between sites with like neighbours, and to about 0.03 electron. In our tests an imbalance of under 0.2 electron followed the gradient poorly.", "At La, Y1 and Y2, a coarser mesh of k-points may change the gradient by up to a quarter, or by 0.04 × 10²¹ V/m² where it is small.", "Where the asymmetry is near 1, Vzz's sign and axis say little."]}, "run_times": {"this_property": ["r²SCAN single point with electric field gradients, 2 runs (12 atoms, spin-polarised): 4.6 min (252 k-points) and 9.5 min (480 k-points) on 16 vCPUs (AMD EPYC).", "r²SCAN single point (12 atoms, 256 k-points, spin-polarised): 5.3 min on 16 vCPUs (AMD EPYC).", "Together these used 5.2 vCPU-hours."]}}